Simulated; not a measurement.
{"material": "β-Ga₂O₃/β-Al₀.₂₅Ga₁.₇₅O₃ on β-Ga₂O₃(001)", "family": "junctions of β-Ga₂O₃'s alloys", "design": {"substrate": "beta-Ga2O3", "face": "001", "first": "beta-Ga2O3", "second": "beta-Al0.25Ga1.75O3"}, "junction": "β-Ga₂O₃/β-Al₀.₂₅Ga₁.₇₅O₃ on β-Ga₂O₃(001)", "structure": "β-gallia", "substrate": "β-Ga₂O₃", "face": "(001)", "method": {"program": "dft", "version": "0.2.0 for most permittivities and relaxations of superlattices", "settings": "PAW at 520 eV. Each layer is relaxed in r²SCAN as a strained bulk crystal. Its band edges are those of a dielectric-dependent hybrid, which is PBE0 with its share of exact exchange set once to the inverse of the layer's electronic permittivity in r²SCAN. r²SCAN adds the shifts from a finer k-mesh and from spin–orbit coupling. The potentials at the atoms of an r²SCAN superlattice line up the two layers, whose middles are held while the interfaces relax, and the barriers are the mean of its two interfaces'."}, "check_against_measurements": {"summary": "The barrier for electrons was compared with 10 measured junctions of β-(Al,Ga)₂O₃ on β-Ga₂O₃ (Bhuiyan et al., 2020, 2021 and 2023; Wakabayashi et al., 2018), each a valence offset from photoemission plus measured gaps, with up to 52% Al, which was rounded to eighths. Its mean error was 0.07 eV in a value and 0.12 eV in a change between two junctions, but nine of the ten come from one laboratory and are uncertain by 0.15 to 0.2 eV, and four are on (100), which isn't offered here since its calculated value depends by up to 0.2 eV on where the alloy's cell is cut. The barrier for holes, on which the type of alignment rests, failed its check, and the face's effect, alloys with In or more Al, other substrates and the gaps are unchecked.", "properties": {"barrier for electrons": {"bar": "met", "least_change_taken_as_resolved": "0.2 eV"}}, "failed": {"barrier for holes": "an error in a change of 0.133 eV, against a bar of 0.06 and 0.125 for predicting no change"}}, "warnings": "An alloy is one small ordered cell, the interfaces are undoped, and the atoms don't vibrate. Whether a layer could be grown, or would relax its strain, separate or take another structure, is untested.", "definitions": "The barrier for electrons is the second layer's conduction edge less the first's, and that for holes is the first's valence edge less the second's. Of the four methods, the last is the result, and the only one that the check against measurements speaks of. The substrate only sets the lattice in the plane. Strain is positive under tension, against a lattice that in an alloy is interpolated linearly between calculated ones.", "barriers_from_the_first_layer_into_the_second_eV": {"r²SCAN": {"electrons": 0.161, "holes": -0.038}, "HSE06": {"electrons": 0.149, "holes": -0.035}, "dielectric-dependent hybrid": {"electrons": 0.177, "holes": 0.014}, "that hybrid with spin–orbit coupling": {"electrons": 0.177, "holes": 0.014}}, "calculated_alignment": "between straddling and staggered, as one barrier is under 0.1 eV", "layers": [{"material": "β-Ga₂O₃", "is_an_ordered_model_of_an_alloy": false, "strains_along_the_cell_vectors_in_the_plane_percent": [0.0, 0.0], "principal_strains_in_the_plane_percent": [0.0, 0.0], "strain_along_the_growth_percent": -0.01, "mean_bonds_A": {"Ga–O": 1.998, "Ga–O in tetrahedra": 1.844}, "electronic_permittivity_r2scan": 3.77, "share_of_exact_exchange": 0.265, "orbitals_of_the_edges_r2scan": {"valence": {"O 2p": 0.986, "Ga 4p": 0.005, "Ga 3d": 0.007}, "conduction": {"O 2s": 0.318, "O 2p": 0.009, "Ga 4s": 0.66, "Ga 4p": 0.012}}, "gap_eV": {"r²SCAN": 3.023, "HSE06": 4.17, "dielectric-dependent hybrid": 5.04, "that hybrid with spin–orbit coupling": 5.041}, "structure_before_relaxing_A": {"symbols": ["O", "O", "O", "O", "O", "O", "O", "O", "O", "O", "O", "O", "Ga", "Ga", "Ga", "Ga", "Ga", "Ga", "Ga", "Ga"], "cell": [[12.254, 0.0, 0.0], [0.0, 3.039, 0.0], [-1.386625, 0.0, 5.641077]], "positions": [[1.869381, 0.0, 0.620518], [7.996381, 1.5195, 0.620518], [5.721621, 0.0, 1.449757], [11.848621, 1.5195, 1.449757], [9.528103, 0.0, 2.465151], [3.401103, 1.5195, 2.465151], [1.339272, 0.0, 3.175926], [7.466272, 1.5195, 3.175926], [5.145753, 0.0, 4.19132], [-0.981247, 1.5195, 4.19132], [8.997993, 0.0, 5.020559], [2.870993, 1.5195, 5.020559], [7.65224, 0.0, 1.771298], [1.52524, 1.5195, 1.771298], [3.215135, 0.0, 3.869779], [9.342135, 1.5195, 3.869779], [10.866882, 0.0, 1.156421], [4.739882, 1.5195, 1.156421], [0.000493, 0.0, 4.484656], [6.127493, 1.5195, 4.484656]]}, "structure_after_relaxing_A": {"symbols": ["O", "O", "O", "O", "O", "O", "O", "O", "O", "O", "O", "O", "Ga", "Ga", "Ga", "Ga", "Ga", "Ga", "Ga", "Ga"], "cell": [[12.254, 0.0, 0.0], [0.0, 3.039, 0.0], [-1.386338, 0.0, 5.640738]], "positions": [[1.861229, -0.0, 0.615715], [7.988229, 1.5195, 0.615715], [5.726313, -0.0, 1.445238], [11.853313, 1.5195, 1.445238], [9.524832, -0.0, 2.462098], [3.397832, 1.5195, 2.462098], [1.34283, -0.0, 3.178639], [7.46983, 1.5195, 3.178639], [5.141349, -0.0, 4.1955], [-0.985651, 1.5195, 4.1955], [9.006433, -0.0, 5.025023], [2.879433, 1.5195, 5.025023], [7.636168, -0.0, 1.773907], [1.509168, 1.5195, 1.773907], [3.231494, -0.0, 3.866831], [9.358494, 1.5195, 3.866831], [10.86025, -0.0, 1.157464], [4.73325, 1.5195, 1.157464], [0.007411, -0.0, 4.483274], [6.134411, 1.5195, 4.483274]]}}, {"material": "β-Al₀.₂₅Ga₁.₇₅O₃", "is_an_ordered_model_of_an_alloy": true, "strains_along_the_cell_vectors_in_the_plane_percent": [0.46, 0.53], "principal_strains_in_the_plane_percent": [0.46, 0.53], "strain_along_the_growth_percent": -0.31, "mean_bonds_A": {"Al–O": 1.949, "Ga–O": 1.999, "Ga–O in tetrahedra": 1.846}, "electronic_permittivity_r2scan": 3.67, "share_of_exact_exchange": 0.272, "orbitals_of_the_edges_r2scan": {"valence": {"O 2p": 0.985, "Ga 4p": 0.006, "Ga 3d": 0.006}, "conduction": {"O 2s": 0.313, "O 2p": 0.026, "Al 3s": 0.04, "Ga 4s": 0.609, "Ga 4p": 0.011}}, "gap_eV": {"r²SCAN": 3.146, "HSE06": 4.284, "dielectric-dependent hybrid": 5.231, "that hybrid with spin–orbit coupling": 5.231}, "structure_before_relaxing_A": {"symbols": ["O", "O", "O", "O", "O", "O", "O", "O", "O", "O", "O", "O", "Al", "Ga", "Ga", "Ga", "Ga", "Ga", "Ga", "Ga"], "cell": [[12.254, 0.0, 0.0], [0.0, 3.039, 0.0], [-1.379751, 0.0, 5.600458]], "positions": [[1.870137, 0.0, 0.61605], [7.997137, 1.5195, 0.61605], [5.723388, 0.0, 1.439318], [11.850388, 1.5195, 1.439318], [9.531107, 0.0, 2.4474], [3.404107, 1.5195, 2.4474], [1.343142, 0.0, 3.153058], [7.470142, 1.5195, 3.153058], [5.150861, 0.0, 4.16114], [-0.976139, 1.5195, 4.16114], [9.004112, 0.0, 4.984407], [2.877112, 1.5195, 4.984407], [7.654398, 0.0, 1.758544], [1.527398, 1.5195, 1.758544], [3.219851, 0.0, 3.841914], [9.346851, 1.5195, 3.841914], [10.868291, 0.0, 1.148094], [4.741291, 1.5195, 1.148094], [0.005958, 0.0, 4.452364], [6.132958, 1.5195, 4.452364]]}, "structure_after_relaxing_A": {"symbols": ["O", "O", "O", "O", "O", "O", "O", "O", "O", "O", "O", "O", "Al", "Ga", "Ga", "Ga", "Ga", "Ga", "Ga", "Ga"], "cell": [[12.254, 0.0, 0.0], [0.0, 3.039, 0.0], [-1.396486, 0.0, 5.599711]], "positions": [[1.843575, 0.0, 0.601526], [7.944416, 1.5195, 0.662049], [5.793474, 0.0, 1.457774], [11.838712, 1.5195, 1.433347], [9.459689, 0.0, 2.403429], [3.411451, 1.5195, 2.442727], [1.345476, 0.0, 3.159349], [7.452186, 1.5195, 3.119068], [5.154377, -0.0, 4.171498], [-1.017407, 1.5195, 4.142018], [8.970772, 0.0, 4.974599], [2.899218, 1.5195, 5.010889], [7.633197, -0.0, 1.765073], [1.512568, 1.5195, 1.756513], [3.24458, 0.0, 3.853358], [9.325012, 1.5195, 3.817096], [10.842099, -0.0, 1.146138], [4.790543, 1.5195, 1.178612], [-0.018542, 0.0, 4.432052], [6.149741, 1.5195, 4.47]]}}], "superlattice": {"thicknesses_A": {"β-Al₀.₂₅Ga₁.₇₅O₃": 14.0, "β-Ga₂O₃": 14.1}, "atoms_held": [1, 4, 7, 10, 13, 16, 19, 21, 23, 25, 26, 28, 31, 34, 37, 39, 41, 44, 46, 48, 51, 53, 54, 56, 58, 60, 63, 66, 69, 72, 75, 78, 80, 82, 85, 88, 91, 93, 95, 98], "structure_before_relaxing_A": {"symbols": ["O", "O", "O", "O", "O", "O", "O", "O", "O", "O", "O", "O", "O", "O", "O", "O", "O", "O", "O", "O", "O", "O", "O", "O", "O", "O", "O", "O", "O", "O", "Al", "Al", "Al", "Ga", "Ga", "Ga", "Ga", "Ga", "Ga", "Ga", "Ga", "Ga", "Ga", "Ga", "Ga", "Ga", "Ga", "Ga", "Ga", "Ga", "O", "O", "O", "O", "O", "O", "O", "O", "O", "O", "O", "O", "O", "O", "O", "O", "O", "O", "O", "O", "O", "O", "O", "O", "O", "O", "O", "O", "O", "O", "Ga", "Ga", "Ga", "Ga", "Ga", "Ga", "Ga", "Ga", "Ga", "Ga", "Ga", "Ga", "Ga", "Ga", "Ga", "Ga", "Ga", "Ga", "Ga", "Ga"], "cell": [[12.254, 0.0, 0.0], [0.0, 3.039, 0.0], [5.29694, 0.0, 28.101122]], "positions": [[1.843575, 0.0, 0.601526], [12.701089, 0.0, 6.201237], [11.304603, 0.0, 11.800948], [7.944416, 1.5195, 0.662049], [6.54793, 1.5195, 6.26176], [5.151444, 1.5195, 11.861471], [5.793474, 0.0, 1.457774], [4.396988, 0.0, 7.057485], [3.000502, 0.0, 12.657196], [11.838712, 1.5195, 1.433347], [10.442226, 1.5195, 7.033058], [9.04574, 1.5195, 12.632769], [9.459689, 0.0, 2.403429], [8.063203, 0.0, 8.00314], [6.666717, 0.0, 13.602851], [3.411451, 1.5195, 2.442727], [2.014965, 1.5195, 8.042438], [12.872479, 1.5195, 13.642149], [1.345476, 0.0, 3.159349], [12.20299, 0.0, 8.75906], [7.452186, 1.5195, 3.119068], [6.0557, 1.5195, 8.718779], [5.154377, 0.0, 4.171498], [3.757891, 0.0, 9.771209], [11.236593, 1.5195, 4.142018], [9.840107, 1.5195, 9.741729], [8.970772, 0.0, 4.974599], [7.574286, 0.0, 10.57431], [2.899218, 1.5195, 5.010889], [13.756732, 1.5195, 10.6106], [7.633197, 0.0, 1.765073], [6.236711, 0.0, 7.364784], [4.840225, 0.0, 12.964495], [1.512568, 1.5195, 1.756513], [12.370082, 1.5195, 7.356224], [10.973596, 1.5195, 12.955935], [3.24458, 0.0, 3.853358], [1.848094, 0.0, 9.453069], [9.325012, 1.5195, 3.817096], [7.928526, 1.5195, 9.416807], [10.842099, 0.0, 1.146138], [9.445613, 0.0, 6.745849], [8.049127, 0.0, 12.34556], [4.790543, 1.5195, 1.178612], [3.394057, 1.5195, 6.778323], [14.251571, 1.5195, 12.378034], [12.235458, 0.0, 4.432052], [10.838972, 0.0, 10.031763], [6.149741, 1.5195, 4.47], [4.753255, 1.5195, 10.069711], [9.930845, 0.0, 17.435362], [8.544507, 0.0, 23.0761], [3.803845, 1.5195, 17.435362], [14.671507, 1.5195, 23.0761], [13.795929, 0.0, 18.264885], [12.409591, 0.0, 23.905623], [7.668929, 1.5195, 18.264885], [6.282591, 1.5195, 23.905623], [5.340448, 0.0, 19.281745], [16.20811, 0.0, 24.922483], [11.467448, 1.5195, 19.281745], [10.08111, 1.5195, 24.922483], [10.798784, 0.0, 14.357548], [9.412446, 0.0, 19.998286], [8.026108, 0.0, 25.639024], [4.671784, 1.5195, 14.357548], [15.539446, 1.5195, 19.998286], [14.153108, 1.5195, 25.639024], [14.597303, 0.0, 15.374409], [13.210965, 0.0, 21.015147], [11.824627, 0.0, 26.655885], [8.470303, 1.5195, 15.374409], [7.083965, 1.5195, 21.015147], [5.697627, 1.5195, 26.655885], [6.208387, 0.0, 16.203932], [4.822049, 0.0, 21.84467], [15.689711, 0.0, 27.485408], [12.335387, 1.5195, 16.203932], [10.949049, 1.5195, 21.84467], [9.562711, 1.5195, 27.485408], [15.705784, 0.0, 18.593554], [14.319446, 0.0, 24.234292], [9.578784, 1.5195, 18.593554], [8.192446, 1.5195, 24.234292], [12.687448, 0.0, 15.04574], [11.30111, 0.0, 20.686478], [9.914772, 0.0, 26.327216], [6.560448, 1.5195, 15.04574], [5.17411, 1.5195, 20.686478], [16.041772, 1.5195, 26.327216], [6.675866, 0.0, 17.977111], [5.289528, 0.0, 23.617849], [12.802866, 1.5195, 17.977111], [11.416528, 1.5195, 23.617849], [9.463365, 0.0, 15.662183], [8.077027, 0.0, 21.302921], [6.690689, 0.0, 26.943659], [3.336365, 1.5195, 15.662183], [14.204027, 1.5195, 21.302921], [12.817689, 1.5195, 26.943659]]}, "structure_after_relaxing_A": {"symbols": ["O", "O", "O", "O", "O", "O", "O", "O", "O", "O", "O", "O", "O", "O", "O", "O", "O", "O", "O", "O", "O", "O", "O", "O", "O", "O", "O", "O", "O", "O", "Al", "Al", "Al", "Ga", "Ga", "Ga", "Ga", "Ga", "Ga", "Ga", "Ga", "Ga", "Ga", "Ga", "Ga", "Ga", "Ga", "Ga", "Ga", "Ga", "O", "O", "O", "O", "O", "O", "O", "O", "O", "O", "O", "O", "O", "O", "O", "O", "O", "O", "O", "O", "O", "O", "O", "O", "O", "O", "O", "O", "O", "O", "Ga", "Ga", "Ga", "Ga", "Ga", "Ga", "Ga", "Ga", "Ga", "Ga", "Ga", "Ga", "Ga", "Ga", "Ga", "Ga", "Ga", "Ga", "Ga", "Ga"], "cell": [[12.254, 0.0, 0.0], [0.0, 3.039, 0.0], [5.29694, 0.0, 28.101122]], "positions": [[1.85039, 0.0, 0.601945], [12.701089, 0.0, 6.201237], [11.299918, -0.0, 11.803652], [7.933603, 1.5195, 0.659084], [6.54793, 1.5195, 6.26176], [5.153916, 1.5195, 11.865418], [5.785896, 0.0, 1.448151], [4.396988, 0.0, 7.057485], [3.003873, -0.0, 12.667711], [11.84132, 1.5195, 1.436832], [10.442226, 1.5195, 7.033058], [9.041547, 1.5195, 12.638368], [9.45739, 0.0, 2.400091], [8.063203, 0.0, 8.00314], [6.670446, -0.0, 13.61728], [3.411817, 1.5195, 2.441117], [2.014965, 1.5195, 8.042438], [12.872376, 1.5195, 13.64299], [1.346198, 0.0, 3.159978], [12.20299, 0.0, 8.75906], [7.449517, 1.5195, 3.117078], [6.0557, 1.5195, 8.718779], [5.154457, -0.0, 4.171737], [3.757891, 0.0, 9.771209], [11.235839, 1.5195, 4.142622], [9.840107, 1.5195, 9.741729], [8.970772, 0.0, 4.974599], [7.574111, -0.0, 10.577249], [2.899218, 1.5195, 5.010889], [13.759868, 1.5195, 10.613283], [7.627181, -0.0, 1.762359], [6.236711, 0.0, 7.364784], [4.848168, 0.0, 12.97022], [1.513398, 1.5195, 1.754925], [12.370082, 1.5195, 7.356224], [10.966983, 1.5195, 12.958506], [3.244942, 0.0, 3.851574], [1.848094, 0.0, 9.453069], [9.32416, 1.5195, 3.813871], [7.928526, 1.5195, 9.416807], [10.845051, 0.0, 1.146016], [9.445613, 0.0, 6.745849], [8.046218, -0.0, 12.350531], [4.782744, 1.5195, 1.167148], [3.394057, 1.5195, 6.778323], [14.253867, 1.5195, 12.380158], [12.235458, 0.0, 4.432052], [10.838609, -0.0, 10.032258], [6.149741, 1.5195, 4.47], [4.754432, 1.5195, 10.07092], [9.923731, -0.0, 17.43068], [8.544507, 0.0, 23.0761], [3.809198, 1.5195, 17.434113], [14.671507, 1.5195, 23.0761], [13.795929, 0.0, 18.264885], [12.409329, 0.0, 23.898541], [7.668929, 1.5195, 18.264885], [6.28442, 1.5195, 23.906146], [5.340448, 0.0, 19.281745], [16.205538, 0.0, 24.918264], [11.467448, 1.5195, 19.281745], [10.083889, 1.5195, 24.924877], [10.80208, -0.0, 14.361742], [9.412446, 0.0, 19.998286], [8.032313, 0.0, 25.642887], [4.667064, 1.5195, 14.32743], [15.539446, 1.5195, 19.998286], [14.149291, 1.5195, 25.64255], [14.605179, 0.0, 15.382908], [13.210965, 0.0, 21.015147], [11.83844, 0.0, 26.65493], [8.457155, 1.5195, 15.362858], [7.083965, 1.5195, 21.015147], [5.690268, 1.5195, 26.647103], [6.201663, -0.0, 16.199832], [4.822049, 0.0, 21.84467], [15.675839, -0.0, 27.47612], [12.33844, 1.5195, 16.204962], [10.949049, 1.5195, 21.84467], [9.587735, 1.5195, 27.497926], [15.705784, 0.0, 18.593554], [14.314189, -0.0, 24.236501], [9.578784, 1.5195, 18.593554], [8.197381, 1.5195, 24.237355], [12.696305, 0.0, 15.050569], [11.30111, 0.0, 20.686478], [9.927359, 0.0, 26.336033], [6.542068, 1.5195, 15.039151], [5.17411, 1.5195, 20.686478], [16.036153, 1.5195, 26.319034], [6.674202, -0.0, 17.975819], [5.289528, 0.0, 23.617849], [12.804251, 1.5195, 17.978542], [11.416528, 1.5195, 23.617849], [9.455154, -0.0, 15.658198], [8.077027, 0.0, 21.302921], [6.684215, 0.0, 26.931623], [3.351113, 1.5195, 15.656979], [14.204027, 1.5195, 21.302921], [12.827103, 1.5195, 26.970482]]}}, "run_times": ["r²SCAN relaxation of a strained layer in the DFT code (20 atoms): 25 s on 16 vCPUs (AMD EPYC).", "r²SCAN bands and permittivity of a strained layer in the DFT code (20 atoms): 334 s on 16 vCPUs (AMD EPYC).", "r²SCAN, HSE06, dielectric-dependent hybrid and spin–orbit levels of a strained layer in the DFT code (20 atoms): 135 s on 16 vCPUs (Intel Xeon).", "r²SCAN relaxation of a strained layer in the DFT code (20 atoms): 27 s on 16 vCPUs (AMD EPYC).", "r²SCAN bands and permittivity of a strained layer in the DFT code (20 atoms): 83 s on 16 vCPUs (AMD EPYC).", "r²SCAN, HSE06, dielectric-dependent hybrid and spin–orbit levels of a strained layer in the DFT code (20 atoms): 134 s on 16 vCPUs (Intel Xeon).", "r²SCAN relaxation of the superlattice (100 atoms): 130 s on 16 vCPUs (Intel Xeon)."]}